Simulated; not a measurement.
{"title": "Electromigration: the electrons' wind on dissolved Re as it jumps into a vacancy of Al", "method": "Plane-wave PAW DFT, at 570 eV with a Fermi–Dirac smearing of 0.1 eV and no spin–orbit coupling, in a cell of 64 sites at the cold lattice. r²SCAN relaxed this named jump's ends, from shaken starts, and its path, by a nudged elastic band of five images, and searched its start and top for lower electronic states. Other routes through the crystal weren't searched here. On a spline through that band, and with no further relaxation, 13 images (half of them by symmetry) gave self-consistent Hamiltonians on 5×5×5 k-points, which the program projected on s, p and d orbitals on 2×2×2. The highest energy is that of a parabola through the top three. The wind is from our own script, and not from that program. It sets each Hamiltonian into the infinite crystal, solves for the scattered waves at the Fermi level (broadened by 0.06 eV) to all orders, fills them as a current would with one relaxation time for all, and sums their work on the atom and its yielding neighbours. Between images it interpolates the Hamiltonians by a cubic, and takes more points of that wherever the force peaks. PBEsol, RPBE and LAK take the same path, scaled to each one's own volume of the crystal, and start from the same spin state. This is a jump in the bulk, whereas atoms in a thin line mostly move along its boundaries and faces. LAK's energies aren't given.", "our tests": "From cells of 64 sites to ones of 108 or 125, r²SCAN's K changed by 1 to 11% for the own atoms of Al, Cu and Mo, by 9 µΩ·cm (over half of a value near zero) for Rh's, and by 40% for Ni in NiAl. From about 100 sites to twice as many, it changed by 7% for that jump and by 4% for one of Al in CuAl2. Twice as many images changed it by 2% or less for Mn in Cu and Nb in Al3Nb, by 3 and 12 µΩ·cm (17% and nearly all, of values near zero) for Ir in IrAl and Rh in RhSi, and by 6 to 48% for Co in Cu, Rh, Ir, W and Co2Si, whose electronic state seems to switch on the way. A band of 11 images changed it by at most 5% in five crooked jumps, and twice the broadening raised Mo's by 11%. On unrelaxed jumps in PBEsol, a rough second route through the program's own linear response gave the force at the top within about 15% in Cu and Al and 35% in Mo. The single relaxation time is untested, and matters most where electrons and holes nearly cancel.", "lab check": "This method missed its lab check. Against 14 firmly measured effective charges times resistivities, nearly all in noble or simple metals, the main method had the wrong sign in 1 (sodium, whose cold cell distorted), and erred by a factor of 1.7 on average, with a wrong sign counted as tenfold. Against 14 less certain ones it had the wrong sign in 4, and the factor was 3.3. In transition metals its sign was wrong in 3 of 4. Most measurements include the direct force, and laboratories differ severalfold. We found none for Ru, Mo, Rh, Ir, W or a compound.", "host": {"formula": "Al", "structure": "fcc", "space group": "Fm-3m (225)", "a, b and c in r²SCAN, Å": [3.995, 3.995, 3.995]}, "jump": {"sites": "from the Al site to another", "length, Å": 2.83, "in units of a, b and c": [0.0, 0.5, 0.5]}, "result": {"about": "K is the current's work over the whole jump, divided by the jump's length, the charge e and the current density. It's negative where the atom is pushed along the electrons' flow, towards the anode, and K over the metal's resistivity is the wind's part of this jump's effective charge Z*. The field's direct force isn't in it. An element's measured Z* combines all the jumps that carry it through the crystal, and a solute's also has the flow of vacancies around it.", "the wind's coefficient K, in µΩ·cm, for a current along the jump": {"r²SCAN": -1528, "PBEsol": -1514, "RPBE": -1542, "LAK": -1564}, "K with the Fermi level 0.05 eV lower and higher, in r²SCAN": [-1577, -1491], "direction": "As calculated, with the current along the jump, the wind pushes it along the electrons' flow in each method, and their range is 3% of their mean. This record's doubts may reach the sign too.", "the size of its mean force at 10 MA/cm², in r²SCAN, eV/µm": 1.5, "the highest energy over the start, with no current, eV": {"r²SCAN": 2.46, "PBEsol": 2.23, "RPBE": 2.12}, "rates": {"about": "The common logarithm of (kT/h) exp(−E/kT), per second, for this jump once the vacancy is there, with the highest energy as E. The prefactor is assumed, so it may be a power of ten or two off. In our tests, larger cells changed such barriers by up to 7%, or by up to about 2.5 powers of ten at 105 °C.", "105 °C": {"r²SCAN": -19.9, "PBEsol": -16.8, "RPBE": -15.4}, "400 °C": {"r²SCAN": -5.3, "PBEsol": -3.5, "RPBE": -2.7}}}, "along the path, in r²SCAN": {"the atom's progress along the jump at each image, Å": [-0.14, -0.07, 0.09, 0.38, 0.73, 1.07, 1.41, 1.75, 2.1, 2.45, 2.73, 2.89, 2.97], "energy at each image, eV": [0.0, 0.1, 0.39, 0.95, 1.64, 2.22, 2.46, 2.22, 1.64, 0.95, 0.39, 0.1, 0.0], "K in each stretch between images, µΩ·cm (none where the atom advances under 0.08 Å, though the work there counts in the whole)": [null, -1074, -1175, -1329, -1520, -1720, -1720, -1520, -1329, -1177, -1069, null], "its nearest atoms in r²SCAN, Å": {"at the start": ["1 Al at 2.66", "3 Al at 2.71", "1 Al at 2.72", "1 Al at 2.74", "3 Al at 2.75", "2 Al at 2.77"], "at the top": ["4 Al at 2.55", "2 Al at 2.82", "2 Al at 2.83"]}, "the whole defect's resistivity, µΩ·cm per at.%": {"by our script, with Ziman's formula, along the jump": {"at the start": 8.8, "at the middle image": 10.9}, "at the start, as a mean over directions": {"by that formula": 9.16, "by the program's own solver, in r²SCAN": 8.57}}}, "doubts": ["Some of these results are doubtful; see the notes after them."], "series": ["The electrons' wind on dissolved Re in conductors for wiring", "The electrons' wind on atoms that jump 2.83 Å into a vacancy of Al"], "structures, in r²SCAN": {"crystal": {"primitive vectors, Å": [[0.0, 1.9977, 1.9977], [1.9977, 0.0, 1.9977], [1.9977, 1.9977, 0.0]], "atoms, Å": ["Al 0 0 0"], "supercell, in primitive vectors": [[4, 0, 0], [0, 4, 0], [0, 0, 4]]}, "the jump's two sites, Å": [[0.0, 0.0, 0.0], [0.0, 1.9977, 1.9977]], "the atom and its nearest at the start, from its first site": ["Re 0 -0.102 -0.1", "Al 0.003 -1.985 -1.985", "Al -1.964 -1.967 -0.006", "Al 1.966 -1.966 -0.011", "Al 1.965 -0.007 -1.969", "Al -1.967 -0.011 -1.97", "Al -1.821 1.938 0.061", "Al 1.822 1.944 0.057", "Al 1.828 0.059 1.945", "Al -1.827 0.056 1.946", "Al 0 -1.978 1.935", "Al 0.001 1.933 -1.979", "Al -0.004 -4.036 -0.002", "Al 0.002 -0.003 -4.037", "Al -3.999 0.011 0.011", "Al 4.004 0.008 0.008", "Al -0.001 0.022 4.029", "Al 0.005 4.028 0.02"], "the atom and its nearest at the top, from its first site": ["Re 0 0.999 0.999", "Al 2.157 1.967 0.033", "Al 2.158 0.033 1.965", "Al -2.157 0.031 1.965", "Al -2.158 1.964 0.033", "Al -0.001 -1.714 1.783", "Al 0.001 3.712 0.215", "Al 0 1.784 -1.717", "Al 0 0.213 3.715", "Al -2.025 3.953 2.047", "Al 2.025 -1.955 -0.049", "Al -2.024 2.046 3.957", "Al 2.024 -0.048 -1.959", "Al -2.026 -1.959 -0.049", "Al 2.026 3.957 2.047", "Al -2.034 -0.049 -1.964", "Al 2.034 2.047 3.962", "Al -0.001 3.988 3.989", "Al 0.001 -1.991 -1.991"]}, "notes_on_the_results": {"doubts": ["Even the cell's outer half moves by 0.06 Å (rms), so the strain fills the cell. "]}, "run_times": ["r²SCAN relaxation of the perfect crystal (1 atoms): 3 s on 8 vCPUs (AMD EPYC).", "r²SCAN relaxations and nudged elastic band in the DFT code (63 atoms): 799 s on 16 vCPUs (Intel Xeon Platinum 8488C).", "r²SCAN single points along a jump, with their models in local orbitals, in the DFT code (63 atoms): 909 s on 16 vCPUs (Intel Xeon 6975P-C).", "PBEsol stresses of the perfect crystal, for its volume, in the DFT code (1 atoms): 5 s on 8 vCPUs (AMD EPYC).", "PBEsol single points along a jump, with their models in local orbitals, in the DFT code (63 atoms): 822 s on 16 vCPUs (Intel Xeon).", "RPBE stresses of the perfect crystal, for its volume, in the DFT code (1 atoms): 6 s on 8 vCPUs (AMD EPYC).", "RPBE single points along a jump, with their models in local orbitals, in the DFT code (63 atoms): 420 s on 16 vCPUs (AMD EPYC).", "LAK stresses of the perfect crystal, for its volume, in the DFT code (1 atoms): 6 s on 8 vCPUs (AMD EPYC).", "LAK single points along a jump, with their models in local orbitals, in the DFT code (63 atoms): 1,305 s on 16 vCPUs (Intel Xeon).", "r²SCAN residual resistivity in the DFT code (63 atoms): 83 s on 16 vCPUs (Intel Xeon 6975P-C)."]}